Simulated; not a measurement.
{"formula": "BaRhInSn", "space_group": "R3m", "property": "orbital make-up of the electronic states", "method": {"name": "r²SCAN, with Löwdin's projections of the states", "program": "our DFT code", "known_error": "In our tests on 61 crystals, our DFT code and VASP agreed within 0.05 eV on a centre and 1 point on a share nine times in ten, but another choice of orbitals often changes a share by 10 to 60% of itself, and typically moves a centre by 0.1 eV, or by 0.3 for an early metal's d and 0.7 for a metal's p."}, "notes": ["Our DFT code projects the states on free atoms' orbitals, made orthogonal by Löwdin's method, and our own script averages over energy, so counts and shares are approximate.", "A shell's centre is the mean energy of the middle 80% of its filled states, over all its element's atoms, and its marks are the means around their 10% and 90% points. Its count includes its share of the bonds, so a formally empty shell has one too.", "Energies are from the Fermi level, and states are counted down to −12 eV, or −17 for Ba 5p, In 5s, In 5p, Sn 5s and Sn 5p. A shell may have gaps between its marks, so its centre is a mean and needn't be a level. Weight in a distant band can pull a mark far out, and the centre too.", "Densities of states are of both spins, and are converged to about 5%, except beside narrow peaks and in dips. Those at the Fermi level are averaged over about 0.1 eV, so beside a steep edge they take in its tail.", "The rest of the states lies in shells that aren't named, such as most elements' outer s, or in no orbital, as between the atoms. Most metals' empty p shells aren't projected on, so their neighbours' counts and shares take in part of that weight.", "The empty d shell of Ba is projected on for the shares, and not for the counts.", "The d shell of Ba is wide enough to take in part of the neighbours' states, so its weight at the Fermi level can be too high.", "These states are calculated without spin–orbit coupling, which would split Ba 5p, In 5p and Sn 5p."], "values": {"filled_shells": {"Ba 5p": {"electrons_per_atom": 6.0, "centre_eV": -13.81, "lower_mark_eV": -14.0, "upper_mark_eV": -13.5}, "Rh 4d": {"electrons_per_atom": 8.6, "centre_eV": -1.98, "lower_mark_eV": -3.6, "upper_mark_eV": -0.9}, "In 5s": {"electrons_per_atom": 1.3, "centre_eV": -5.43, "lower_mark_eV": -8.5, "upper_mark_eV": -1.8}, "In 5p": {"electrons_per_atom": 2.2, "centre_eV": -2.52, "lower_mark_eV": -8.2, "upper_mark_eV": -0.3}, "Sn 5s": {"electrons_per_atom": 1.4, "centre_eV": -7.44, "lower_mark_eV": -8.9, "upper_mark_eV": -3.4}, "Sn 5p": {"electrons_per_atom": 2.9, "centre_eV": -2.66, "lower_mark_eV": -6.1, "upper_mark_eV": -0.5}}, "states_at_the_fermi_level_per_eV_per_atom": 0.6, "mean_states_per_eV_per_atom_in_ranges_from_the_fermi_level": {"−1.5 to 0 eV": 0.7, "−0.3 to 0 eV": 0.63, "0 to 0.3 eV": 0.62, "0 to 1.5 eV": 0.53}, "shares_at_the_fermi_level_percent": {"Rh 4d": 29, "In 5p": 21, "Ba 5d": 21, "Sn 5p": 20, "Sn 5s": 2, "In 5s": 2, "the rest": 5}, "states_at_the_fermi_level_per_eV_per_atom_of_its_element": {"Ba 5d": 0.5, "Rh 4d": 0.69, "In 5s": 0.048, "In 5p": 0.51, "Sn 5s": 0.049, "Sn 5p": 0.48}}, "structure": {"cell": {"a": 4.621, "c": 18.451}, "sites": [["Ba", "3a", 0, 0, 0], ["Rh", "3a", 0, 0, 0.1777], ["In", "3a", 0, 0, 0.7965], ["Sn", "3a", 0, 0, 0.5419]], "relaxed_in": "r²SCAN", "starting_structure": "a calculated one from the Alexandria database"}, "ground_state": {"method": "r²SCAN", "program": "our DFT code", "energy_above_hull_meV_per_atom": 125, "magnetic_order": "none"}, "notes_on_the_results": {"notes": ["Within 1.5 eV of the Fermi level the density of states, per eV and atom and averaged over about 0.1 eV, is highest (1.53) at the lower end of that range. Within 1.5 eV of the Fermi level it is lowest (0.23) at +0.85 eV."]}, "run_times": {"this_property": ["Our DFT code, r²SCAN single point with density of states, 2 runs (4 atoms, 9×9×9 k-mesh, 17×17×17 k-mesh for the density of states): 35 to 41 s each on 16 vCPUs (Intel Xeon).", "Of these, the runs added for the analysis of the shells (methods run: r²SCAN) used 11 vCPU-minutes.", "Of these, the runs added for the analysis of the Fermi level (methods run: r²SCAN) used 9.3 vCPU-minutes.", "A calculation may also rest on runs that weren't added for it."]}}